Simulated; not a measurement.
{"formula": "Cu(BF4)2", "space_group": "C2/m", "property": "surface energy and band edges", "of": {"face": "(1 1 0)", "termination": "F, with F at 0.14 Å and B at 0.71 Å beneath it as cut"}, "method": {"name": "r²SCAN+rVV10 on a slab, with HSE06 for the band edges that are marked so", "program": "dft", "known_error": "Magnets with a gap are untested, and on ten faces of other crystals ionisation energies were on average 0.8 eV too low in r²SCAN and 0.4 eV off in HSE06, and up to 1.7 and 1.1 too low."}, "notes": ["The slab was started in the crystal's magnetic order, and no other was tried at the face.", "Layers, chains or molecules can stay where the learned potential left them, with forces under the limit, so the outer atoms' moves are unsure.", "The moments are sizes, for each element's outermost atoms, however deep those lie. Each is within a sphere whose radius is about 0.4 of its atom's shortest bond, so a change in that bond at the face changes the value by that alone.", "The cut breaks no bond between nearest neighbours.", "The slab's atoms weren't shaken in DFT, so any distortion that orders the orbitals at the face may have been missed. In our tests with a U on six faces whose ions have a choice of orbitals, shaking lowered two surface energies, by 12 and 23%.", "The slab is bare and stoichiometric. A learned potential (PET-OMat) chose its cut and starting positions, from which r²SCAN+rVV10 relaxed it, with its middle held. A reconstruction may have been missed.", "The remaining notes are on the crystal's structure and ground state.", "Without a U, the gap in r²SCAN+rVV10 of a compound with moments on an open d shell can be several times too narrow.", "r²SCAN+rVV10 can choose the wrong magnetic order, or give one to a crystal that really has none."], "caution": "The crystal's structure or ground state is in some doubt; see the notes after the results.", "values": {"surface_energy_J_per_m2": 0.11, "ionisation_energy_eV": 8.88, "electron_affinity_eV": 7.44, "ionisation_energy_hse06_eV": 11.1, "electron_affinity_hse06_eV": 6.15, "gap_at_face_eV": 1.43, "tensile_surface_stress_averaged_over_directions_N_per_m": 0.2, "outer_atoms_move_out_from_slab_middle_A": {"F": 0.01}, "moment_within_spheres_of_topmost_atoms_μB": {"Cu": 0.77}, "their_moment_within_spheres_in_the_crystal_μB": {"Cu": 0.77}}, "structure": {"cell": {"a": 9.03, "b": 5.743, "c": 4.866, "beta": 96.7}, "sites": [["Cu", "2a", 0, 0, 0], ["B", "4i", 0.2006, 0, 0.6739], ["F", "4i", 0.1612, 0, 0.3915], ["F", "4i", 0.3481, 0, 0.7485], ["F", "8j", 0.1262, 0.1934, 0.7966]], "relaxed_in": "r²SCAN+rVV10", "starting_structure": "a calculated one from the Alexandria database", "slab": {"atoms": 55, "thickness_A": 24.2, "surface_cell": {"a": 4.87, "b": 5.35, "gamma": 84.4}}}, "ground_state": {"method": "r²SCAN+rVV10", "program": "dft", "energy_above_hull_meV_per_atom": 42, "magnetic_order": "ferromagnetic", "kind_of_order_is_decided_in_this_method": false}, "notes_on_the_results": {"notes": ["The remaining notes are on the crystal's structure and ground state.", "The crystal's relaxation moved far from the starting structure.", "The magnetic order is undecided, since the lowest states are too close to rank with confidence."]}, "run_times": {"this_property": ["The learned potential PET-OMat, first guess at the structure, which DFT may not use (11 atoms): 15 s on 4 vCPUs (AMD EPYC).", "The learned potential PET-OMat, screening and relaxations of candidate slabs, 3 runs (at most 96 atoms): from 78 s (1 face) to 7.0 min (14 faces) on 16 vCPUs (AMD EPYC), summing to 9.9 min.", "r²SCAN+rVV10 relaxation in a fixed cell, 6 runs (spin-polarised, cell with vacuum): from 29 s (33 atoms, 12 k-points, 5 steps) to 68 s (44 atoms, 8 k-points, 7 steps) on 16 vCPUs (Intel Xeon), summing to 4.4 min.", "r²SCAN+rVV10 single point, 9 runs (spin-polarised, cell with vacuum): from 18 s (33 atoms, 9 k-points) to 52 s (55 atoms, 20 k-points) on 16 vCPUs, summing to 4.2 min.", "r²SCAN+rVV10 single point, 3 runs (11 atoms, spin-polarised): from 21 s (135 k-points) to 31 s (120 k-points) on 4 vCPUs (Intel Xeon), summing to 83 s.", "r²SCAN+rVV10 single point with band energies, 3 runs (spin-polarised, cell with vacuum): from 1.7 min (55 atoms, 20 k-points, bands at 38 k-points) to 3.3 min (55 atoms, 20 k-points, bands at 28 k-points) on 16 vCPUs (Intel Xeon), summing to 7.5 min.", "r²SCAN+rVV10 single point with band energies (11 atoms, 60 k-points, bands at 1 k-point, spin-polarised): 11 s on 4 vCPUs (Intel Xeon).", "HSE06 single point, 4 runs (spin-polarised): from 23 s (11 atoms, 60 k-points) to 2.9 min (44 atoms, 6 k-points, cell with vacuum) on 16 vCPUs (Intel Xeon), summing to 8.3 min.", "Together these used 9.3 vCPU-hours.", "These runs were for 3 cuts of its faces together."]}}